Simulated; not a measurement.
{"formula": "Co6GaB2", "space_group": "Immm", "property": "Bader charges", "method": {"name": "r²SCAN, with Bader's analysis of the density", "program": "our DFT code", "known_error": "In our tests on over 100 crystals, our DFT code's and VASP's mean charges of an element differed by 0.01 e in the median, and by about 0.3 e at most, in perchlorates, where our DFT code's match a calculation with all the electrons."}, "notes": ["Sites are numbered by element in the order of the structure's list, and are given only where an element's atoms differ by 0.05 e or more.", "A Bader charge is not an oxidation state: in a salt it's usually smaller, and in an alloy it also counts how the atoms share the space.", "Our own script averages the atoms' charges, and gives any maximum of the density on a bond between two like atoms of a non-metal or metalloid to those atoms.", "Electrons between the atoms, as in an electride, count as an atom's unless the density has a maximum there.", "The remaining notes are on the crystal's structure and ground state.", "r²SCAN puts the magnetic metals Cr, Fe and Co too low in energy beside many of their compounds, so one that has been made can seem unstable, most of all where that element is among its competing phases.", "r²SCAN can give a metal moments that are too large, or that the real one lacks, and can choose the wrong order."], "values": {"mean_charges_e": {"Co": 0.09, "Ga": 0.29, "B": -0.41}, "charges_of_unlike_sites_e": {"Co1": 0.04, "Co2": 0.13, "Co3": 0.1, "Ga1": 0.37, "Ga2": 0.21}, "mean_basin_volumes_Å3": {"Co": 10.3, "Ga": 10.5, "B": 7.2}}, "structure": {"cell": {"a": 6.686, "b": 6.849, "c": 7.565}, "sites": [["Co", "8l", 0, 0.2074, 0.2403], ["Co", "8m", 0.3027, 0, 0.3182], ["Co", "8n", 0.2956, 0.1917, 0], ["Ga", "2a", 0, 0, 0], ["Ga", "2c", 0.5, 0.5, 0], ["B", "4g", 0, 0.3532, 0], ["B", "4j", 0.5, 0, 0.1179]], "relaxed_in": "r²SCAN", "starting_structure": "a calculated one from the Alexandria database"}, "ground_state": {"method": "r²SCAN", "program": "our DFT code", "energy_above_hull_meV_per_atom": 75, "magnetic_order": "ferromagnetic"}, "run_times": {"this_property": ["Our DFT code, r²SCAN single point with Bader charges (18 atoms, 8×8×8 k-mesh, spin-polarised): 77 s on 16 vCPUs (AMD EPYC)."]}}